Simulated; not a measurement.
{"formula": "KTl2MnCl6", "space_group": "P-1", "property": "magnetic ground state among collinear orders", "method": {"name": "r²SCAN+U+rVV10 (U = 1.7 eV on Mn)", "program": "dft", "known_error": "On oxides and halides with a U in our tests, it told rightly whether a magnet has a net moment or is an antiferromagnet in 158 of 184, missed measured ordered moments by 0.3 μB on average, and gave an order to 10 of 11 that really have none. Its competing phases and elements may have used any of our builds. Put on one zero, their energies agreed within 0.13 meV per atom in nine of ten, but about one magnetic run in fifty ended in another state."}, "notes": ["The moments are spins alone, and a site's is that within a sphere whose radius is about 0.4 of its atom's shortest bond.", "A label such as Cl1 counts that element's sites, in the structure's order.", "The values with spin–orbit coupling rest on a further run, with no atom moved and the spins started along c. All the others leave it out.", "In our tests on five chlorides and bromides, the gap in r²SCAN with a U was up to 1.5 eV too narrow."], "caution": "Some of these results are doubtful; see the notes after them.", "values": {"magnetic_order": "ferromagnetic", "kind_of_order_is_decided_in_this_method": false, "net_moment_μB_per_formula_unit": 4.0, "magnetisation_T": 0.17, "site_moments_μB": {"Mn": 3.75, "Cl1": -0.04, "Cl2": 0.04, "Cl3": -0.04}, "with_spin_orbit": {"sizes_of_spin_moments_μB": {"Mn": 3.75}, "net_spin_moment_μB_per_formula_unit": 4.0}, "without_it_on_the_same_k_points": {"sizes_of_spin_moments_μB": {"Mn": 3.75}, "net_spin_moment_μB_per_formula_unit": 4.0}, "list_of_orders": [{"order": "parallel spins", "energy_meV_per_magnetic_atom": 0}, {"order": "spins opposed in none of the Mn–Mn pairs at 6.73 Å, none at 7.15 Å and all at 7.67 Å", "energy_meV_per_magnetic_atom": 0.6}, {"order": "spins opposed in none of the Mn–Mn pairs at 6.73 Å, all at 7.15 Å and all at 7.67 Å", "energy_meV_per_magnetic_atom": 0.9}, {"order": "spins opposed in none of the Mn–Mn pairs at 6.73 Å, all at 7.15 Å and none at 7.67 Å", "energy_meV_per_magnetic_atom": 1.4}, {"order": "spins opposed in all of the Mn–Mn pairs at 6.73 Å, none at 7.15 Å and all at 7.67 Å", "energy_meV_per_magnetic_atom": 1.6}]}, "structure": {"cell": {"a": 7.667, "b": 7.302, "c": 6.728, "alpha": 118.85, "beta": 87.92, "gamma": 118.16}, "sites": [["K", "1a", 0, 0, 0], ["Tl", "2i", 0.284, 0.501, 0.7595], ["Mn", "1f", 0.5, 0, 0.5], ["Cl", "2i", 0.207, 0.9384, 0.3214], ["Cl", "2i", 0.3338, 0.5282, 0.2913], ["Cl", "2i", 0.3592, 0.0028, 0.8069]], "relaxed_in": "r²SCAN+U+rVV10 (U = 1.7 eV on Mn)", "starting_structure": "a calculated one from the Alexandria database"}, "ground_state": {"method": "r²SCAN+U+rVV10", "program": "dft", "energy_above_hull_meV_per_atom": 80}, "notes_on_the_results": {"notes": ["By their coarse meshes of k-points, the list's energies can be several meV off.", "The magnetic order is undecided, since the lowest states are too close to rank with confidence. One of them has opposed spins and no net moment, and the values are for another.", "This is the lowest state found from 12 collinear starts. The list's distances and energies, per Mn, are from rougher runs with fewer k-points, on the structure relaxed from parallel spins. With the full k-points, and relaxed only where that promised a gain, the best other state lies 0.6 meV per Mn higher. The gap depends on the order: in r²SCAN+U+rVV10 and on the same k-points, another state, with opposed spins and no net moment, has a gap that is 0.08 eV wider. The list leaves out further states, from +1.8 up.", "The electrons with a U may settle in several states, and this is the lowest that a search found in this cell."]}}